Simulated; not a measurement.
{"formula": "Cr3GaC", "space_group": "Pm-3m", "property": "surface energy and work function", "of": {"face": "(1 1 1)", "termination": "half a plane of C, with Cr3Ga at 1.14 Å beneath it as cut"}, "method": {"name": "r²SCAN on a slab", "program": "dft", "known_error": "In our r²SCAN tests on four faces of Fe and Ni, work functions were 0.25 to 1.0 eV too low, and Fe's mean surface energy matched measurement; other magnets' are untested."}, "notes": ["The slab was started in the crystal's magnetic order, and no other was tried at the face.", "The surface stress is rough: in our test on one face of a metal, it went from 0.8 to 1.9 N/m with the mesh and the thickness.", "The moments are sizes, for each element's outermost atoms, however deep those lie. Each is within a sphere whose radius is about 0.4 of its atom's shortest bond, so a change in that bond at the face changes the value by that alone.", "The cut leaves half of one plane on each side, and a face that ends in a whole plane can have very different values.", "The cut breaks 22.2 Cr–Cr (2.79 Å), 22.2 Cr–Ga (2.79 Å) and 11.1 Cr–C (1.98 Å) bonds per nm², for the two new faces together.", "The slab is bare and stoichiometric. A learned potential (PET-OMat) chose its cut and starting positions, from which r²SCAN relaxed it. A reconstruction may have been missed, and no other thickness was tried.", "The remaining notes are on the crystal's structure and ground state.", "r²SCAN puts the magnetic metals Cr, Fe and Co too low in energy beside many of their compounds, so one that has been made can seem unstable, most of all where that element is among its competing phases.", "r²SCAN can give a metal moments that are too large, or that the real one lacks, and can choose the wrong order."], "structure": {"cell": {"a": 3.952}, "sites": [["Cr", "3c", 0, 0.5, 0.5], ["Ga", "1a", 0, 0, 0], ["C", "1b", 0.5, 0.5, 0.5]], "relaxed_in": "r²SCAN", "starting_structure": "a calculated one from the Alexandria database", "slab": {"atoms": 50, "thickness_A": 11.4, "surface_cell": {"a": 5.59, "b": 9.68, "gamma": 90.0}}}, "values": {"surface_energy_J_per_m2": 2.17, "work_function_eV": 4.92, "tensile_surface_stress_averaged_over_directions_N_per_m": 0.2, "outer_atoms_move_out_from_slab_middle_A": {"C": -0.07}, "moment_within_spheres_of_topmost_atoms_μB": {"Cr": {"least": 2.25, "greatest": 2.77}}, "their_moment_within_spheres_in_the_crystal_μB": {"Cr": 2.11}}, "ground_state": {"method": "r²SCAN", "program": "dft", "energy_above_hull_meV_per_atom": 81, "magnetic_order": "ferromagnetic"}, "notes_on_the_results": {"notes": ["Another cut of this face gives 2.18 J/m², as the mean of its two sides."]}, "run_times": {"this_property": ["The learned potential PET-OMat, first guess at the structure, which DFT may not use (5 atoms): 9 s on 4 vCPUs (AMD EPYC).", "The learned potential PET-OMat, screening and relaxations of candidate slabs, 3 runs (at most 96 atoms): from 39 s (1 face) to 3.5 min (7 faces) on 16 vCPUs (AMD EPYC), summing to 4.8 min.", "r²SCAN relaxation in a fixed cell (15 atoms, 100 k-points, spin-polarised, cell with vacuum, 5 steps): 55 s on 4 vCPUs (AMD EPYC).", "r²SCAN single point, 2 runs (spin-polarised): 66 s (5 atoms, 3,332 k-points) and 74 s (15 atoms, 196 k-points, cell with vacuum) on 4 vCPUs.", "r²SCAN relaxation in a fixed cell, 4 runs (spin-polarised, cell with vacuum): from 74 s (25 atoms, 49 k-points, 6 steps) to 3.5 min (20 atoms, 70 k-points, 10 steps) on 16 vCPUs (Intel Xeon), summing to 9.0 min.", "r²SCAN single point, 5 runs (spin-polarised): from 23 s (25 atoms, 100 k-points, cell with vacuum) to 5.2 min (50 atoms, 60 k-points, cell with vacuum) on 16 vCPUs, summing to 11 min.", "r²SCAN single point, 2 runs (5 atoms, spin-polarised): 1.8 min (2,900 k-points) and 2.1 min (3,360 k-points) on 4 vCPUs (Intel Xeon).", "Together these used 7.2 vCPU-hours.", "These runs were for 5 cuts of its faces together."]}}